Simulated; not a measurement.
{"formula": "MgZn3Se4", "space_group": "P-43m", "property": "a dopant's or impurity's charge states, levels and formation energy", "of": {"defect": "B on Se's site"}, "series": ["Guests on Se's site in MgZn3Se4 (P-43m)", "B on Se's site in different crystals"], "results": {"r²SCAN": {"method": {"name": "r²SCAN supercell at one k-point, searched from several starting structures in PBEsol, corrected for its size, and set against HSE06's band edges, with the energies of the states that are stable or nearly so from a larger supercell of 96 atoms", "program": "VASP 6.6.1 for the supercells and the alignment of the band edges, and our DFT code for the host's permittivities, gap in HSE06 and competing phases, with our own scripts for the search, the relaxations and the size correction", "known_error": "As it's run here, against 16 measured levels of s and p elements on a site (12 in Si or Ge), this method was 0.09 eV off on average, or 7% of the gap (34% at worst), where guessing mid-gap is 31% off. That passed our mark. It gave no value for 2 more. The tests of the method as it's run here weren't blind: the calculation, and our rules for which values count, were refined after results on those cases had been seen, though nothing was fitted to them. Localised holes have come out as much as 0.8 eV too deep, which for Zn in Ga₂O₃ was 108% of the measured depth. Formation energies were checked only for 8 interstitial 3d metals in Si, and were 0.43 eV (16%) from measured ones on average, and mostly too low.", "formation_energies": "They are VASP's, all shifted by under 0.01 eV, which is our DFT code's difference from it on single points at a charge of −1, each with its own elements. That is because VASP's PAW files here are lighter."}, "values": {"host_band_gap_in_HSE06_eV": 2.64, "stable_charges": null, "transition_levels": [{"charges": "+5/+4", "above_valence_band_eV": null, "below_conduction_band_eV": null}, {"charges": "+4/+3", "above_valence_band_eV": null, "below_conduction_band_eV": null}, {"charges": "+3/0", "above_valence_band_eV": null, "below_conduction_band_eV": null}, {"charges": "0/-1", "rests_on": "the carrier's orbital in the distorted cell without it, which avoids self-interaction", "above_valence_band_eV": 1.32, "below_conduction_band_eV": 1.32, "kind": "hole localised at the defect"}, {"charges": "-1/-2", "above_valence_band_eV": 2.09, "below_conduction_band_eV": 0.55}], "formation_energy_with_fermi_level_at_valence_band_top_eV": {"+5": null, "+4": null, "+3": 1.82, "+2": 2.7, "+1": 3.67, "0": 4.38, "-1": 5.7, "-2": 7.79, "-3": 11.27}, "formation_energy_with_fermi_level_in_mid_gap_eV": 4.38, "growth_for_these_energies": {"favours_the_defect": "most", "chemical_potentials_from_elements_at_0_K_eV": {"B": -0.01, "Se": -1.7}, "in_equilibrium_with": ["the phases into which the crystal would decompose, in its place", "elemental Zn", "solid MgB₇ from the Materials Project", "solid ZnSe from the Materials Project", "solid MgSe from the Materials Project"]}, "unpaired_electrons": {"+5": 0, "+4": 1, "+3": 0, "0": 1, "-1": null, "-2": 1}}, "bader_charges": {"method": "Bader's partition of r²SCAN's density in our DFT code, on VASP's structures and spins, in units of e. They are usually much smaller than formal charges.", "by_the_cell's_charge": {"+5": {"guest": 0.88, "atom_that_it_replaces": -1.04, "nearest_neighbours": [{"element": "Se", "count": 3, "mean_charge": -0.85, "in_the_perfect_crystal": -1.04}]}, "+3": {"guest": 0.43, "atom_that_it_replaces": -1.04, "nearest_neighbours": [{"element": "Zn", "count": 1, "mean_charge": 0.68, "in_the_perfect_crystal": 0.84}, {"element": "Se", "count": 2, "mean_charge": -0.92, "in_the_perfect_crystal": -1.04}]}, "−1": {"guest": -0.76, "atom_that_it_replaces": -1.04, "nearest_neighbours": [{"element": "Mg", "count": 1, "mean_charge": 1.64, "in_the_perfect_crystal": 1.64}, {"element": "Zn", "count": 3, "mean_charge": 0.6, "in_the_perfect_crystal": 0.84}]}, "−2": {"guest": -0.99, "atom_that_it_replaces": -1.04, "nearest_neighbours": [{"element": "Mg", "count": 1, "mean_charge": 1.61, "in_the_perfect_crystal": 1.64}, {"element": "Zn", "count": 3, "mean_charge": 0.55, "in_the_perfect_crystal": 0.84}]}}}, "second_code": {"method": "Our DFT code repeated the stable states in r²SCAN as single points on VASP's structures and spins, with its own PAW files and its own energies of the elements. It then searched each for a lower electronic state, with the spin free and the atoms held. The structures, the band edges, any change in a larger supercell and any hydrogen-like estimate are taken from the first calculation, so those aren't checked. For a localised carrier only the closed shell at its structure was repeated, since its energy is taken from that.", "levels_above_valence_band": {"(0/−1)": {"VASP_eV": 1.32, "dft_eV": 1.31, "difference_as_percent_of_the_gap": -0.5}, "(−1/−2)": {"VASP_eV": 2.09, "dft_eV": 2.09, "difference_as_percent_of_the_gap": 0.0}}, "formation_energy_from_the_elements_in_mid_gap": {"VASP_eV": 6.08, "dft_eV": 6.07, "difference_as_percent": -0.1}, "search_by_charge": {"+5": "It found no state more than 0.05 eV lower.", "+3": "It found no state more than 0.05 eV lower.", "−1": "It found no state more than 0.05 eV lower.", "−2": "It found no state more than 0.05 eV lower."}}, "g0w0": {"method": "Our DFT code ran G₀W₀ from r²SCAN, without spin–orbit coupling, on the host's own cell, with a k-mesh of 3×3×3, and on the defect's closed shells, with the supercell's 48 sites and one k-point. A closed shell's quasiparticle gives the level with the atoms held, and our own code corrects that for the cell's size, taking its charge as a point. VASP's energy of the relaxation that follows is added where an electron leaves, and subtracted where one arrives. A level that takes several electrons at once is the mean of its steps. These levels weren't converged in the cell's size or checked against measurements, and a d or f level can depend strongly on the functional from which G₀W₀ starts.", "host's_gap_eV": 3.07, "levels": {"(−1/−2)": {"r²SCAN's_level_as_percent_of_HSE06's_gap": 79, "G₀W₀'s_level_above_its_valence_band_eV": 2.5, "as_percent_of_its_gap": 82, "steps": [{"from_charge": -1, "to_charge": -2, "G₀W₀'s_level_with_the_atoms_held_eV": 2.83, "r²SCAN's_relaxation_energy_eV": 0.34, "change_in_a_larger_supercell_eV": 0.01}]}}}}, "HSE06": {"method": {"name": "HSE06 supercell at one k-point, with the atoms relaxed from where r²SCAN left them after a search in PBEsol, and also from where the other hybrid did, and corrected for its size, with r²SCAN's changes of energy in a larger supercell of 96 atoms", "program": "Our DFT code, after the semilocal runs in VASP 6.6.1, with our own scripts for the search, the relaxations and the size correction", "known_error": "As it's run here, against 18 measured levels of s and p elements on a site (13 in Si or Ge), this method was 0.08 eV off on average, or 9% of the gap (36% at worst), and mostly too high, where guessing mid-gap is 32% off. That passed our mark. The tests of the method as it's run here weren't blind: the calculation, and our rules for which values count, were refined after results on those cases had been seen, though nothing was fitted to them. It usually binds a localised hole less deeply than the study in r²SCAN does."}, "values": {"host_band_gap_eV": 2.64, "stable_charges": null, "transition_levels": [{"charges": "+5/+3", "above_valence_band_eV": null, "below_conduction_band_eV": null}, {"charges": "+3/+2", "above_valence_band_eV": 0.95, "below_conduction_band_eV": 1.69}, {"charges": "+2/0", "above_valence_band_eV": 1.02, "below_conduction_band_eV": 1.61}, {"charges": "0/-1", "above_valence_band_eV": 1.31, "below_conduction_band_eV": 1.33}, {"charges": "-1/-2", "above_valence_band_eV": 2.19, "below_conduction_band_eV": 0.45}], "capture_of_a_carrier": {"charge_before": 0, "captures": "electron", "zero_phonon_line_eV": 1.33, "relaxation_energy_eV": 0.56, "mean_phonon_energy_meV": 32, "huang_rhys_factor": 17.6, "classical_barrier_to_nonradiative_capture_eV": 0.26, "emission_peak_if_radiative_eV": 0.77, "emission_width_at_300_K_eV": 0.43}}}, "DD-RSH-CAM": {"method": {"name": "DD-RSH-CAM supercell at one k-point, with the atoms relaxed from where r²SCAN left them after a search in PBEsol, and corrected for its size, with r²SCAN's changes of energy in a larger supercell of 96 atoms", "program": "Our DFT code, after the semilocal runs in VASP 6.6.1, with our own scripts for the search, the relaxations and the size correction", "known_error": "As it's run here, against 16 measured levels of s and p elements on a site (13 in Si or Ge), this method was 0.10 eV off on average, or 10% of the gap (42% at worst), and mostly too high, where guessing mid-gap is 31% off. That passed our mark. It gave no value for 2 more. The tests of the method as it's run here weren't blind: the calculation, and our rules for which values count, were refined after results on those cases had been seen, though nothing was fitted to them. Localised holes have come out over 1 eV too deep, which for Li in MgO is over 150% of the measured depth."}, "values": {"host_band_gap_eV": 3.37, "stable_charges": null, "transition_levels": [{"charges": "+5/+4", "above_valence_band_eV": null, "below_conduction_band_eV": null}, {"charges": "+4/+3", "above_valence_band_eV": null, "below_conduction_band_eV": null}, {"charges": "+3/+2", "above_valence_band_eV": 1.26, "below_conduction_band_eV": 2.11}, {"charges": "+2/0", "above_valence_band_eV": 1.32, "below_conduction_band_eV": 2.05}, {"charges": "0/-1", "above_valence_band_eV": 1.84, "below_conduction_band_eV": 1.53}, {"charges": "-1/-2", "above_valence_band_eV": 2.71, "below_conduction_band_eV": 0.66}]}}}, "formation_energy_from_the_elements_in_mid_gap": {"about": "The guest comes from its element at 0 K, and any atom that it replaces returns to its own, so no compound limits their chemical potentials. The Fermi level is in the middle of HSE06's gap, and each method has its own lowest charge there. The elements have r²SCAN's structures and magnetic orders in each method, but for weak moments and moves worth under 0.05 eV, and any change that r²SCAN found in a larger supercell is added in each. Unless it's noted otherwise, the r²SCAN and rev-vdW-DF2 values are VASP's, shifted by our DFT code's difference from it on single points in r²SCAN. The HSE06 value comes from the same code and supercells as its levels, with no dispersion forces. The rev-vdW-DF2 value comes from single points in VASP on r²SCAN's structures and spins, at each charge within 0.5 eV of the lowest in r²SCAN. HSE06's and rev-vdW-DF2's formation energies haven't been checked against measurements.", "r²SCAN": {"program": "VASP, shifted towards our DFT code", "charge": 0, "energy_eV": 6.07}, "HSE06": {"no_value": "It isn't settled in this method."}, "rev-vdW-DF2": {"no_value": "In r²SCAN the state in mid-gap has a localised carrier that this functional isn't expected to hold, so it wasn't run."}}, "explaining_quantities": {"about": "These are for the first supercell, and the charges that came out stable, except those whose energy is only an estimate. Each functional relaxes from the last one's structure, and stops once it's predicted to gain under 8 meV more (16 in r²SCAN, after its first step), so distances may be a few hundredths of an Å off its own minimum, or still the last one's. One k-point can split bonds that should be equal, by as much as 6% for a soft centre in a narrow gap, and so a splitting of that size doesn't show a real distortion. A guest's move off its site may be false too. Orbitals are Kohn–Sham ones at the supercell's one k-point, which misses the band edges, and count from that functional's own valence-band top with no correction for the cell's charge, so they aren't transition levels. The nearest atoms needn't all be bonded.", "host_band_edges_on_r²SCAN's_structure_with_the_mean_potentials_aligned": {"r²SCAN": {"valence_band_top_eV": 0.0, "conduction_band_bottom_eV": 2.13}, "HSE06": {"valence_band_top_eV": -0.35, "conduction_band_bottom_eV": 2.29}}, "host_static_permittivity_in_r²SCAN_principal_values": [8.8, 8.8, 8.8], "r²SCAN": {"moments_and_shares": "within VASP's atomic spheres", "nearest_atoms_of_the_replaced_atom_Å": {"Zn": [2.46, 2.46, 2.47], "Mg": [2.54]}, "by_charge": {"+5": {"is_settled": false, "nearest_atoms_Å": {"Se": [1.97, 1.98, 1.98], "Mg": [2.91]}, "guest_off_its_site_Å": 3.04, "largest_move_of_a_host_atom_Å": 0.59, "the_cell's_moment_μB": 0, "highest_filled_orbital": {"eV": -0.45, "percent_on_the_guest": 0}, "lowest_empty_orbital": {"eV": 1.83, "percent_on_the_guest": 45}}, "+3": {"is_settled": false, "nearest_atoms_Å": {"Se": [2.0, 2.01], "Zn": [2.02], "Mg": [2.94]}, "guest_off_its_site_Å": 2.45, "largest_move_of_a_host_atom_Å": 1.08, "the_cell's_moment_μB": 0, "highest_filled_orbital": {"eV": -0.17, "percent_on_the_guest": 17}, "lowest_empty_orbital": {"eV": 2.07, "percent_on_the_guest": 45}}, "0": {"is_settled": false, "nearest_atoms_Å": {"Zn": [2.09, 2.15, 2.16], "Mg": [2.69]}, "guest_off_its_site_Å": 0.31, "largest_move_of_a_host_atom_Å": 0.45, "percent_of_the_trapped_carrier_on_the_guest": 31}, "-1": {"is_settled": false, "nearest_atoms_Å": {"Zn": [2.05, 2.07, 2.08], "Mg": [2.42]}, "guest_off_its_site_Å": 0.28, "largest_move_of_a_host_atom_Å": 0.49, "the_cell's_moment_μB": 0, "highest_filled_orbital": {"eV": 0.54, "percent_on_the_guest": 26}, "lowest_empty_orbital": {"eV": 1.51, "percent_on_the_guest": 40}}, "-2": {"is_settled": false, "nearest_atoms_Å": {"Zn": [2.02, 2.03, 2.03], "Mg": [2.26]}, "guest_off_its_site_Å": 0.13, "largest_move_of_a_host_atom_Å": 0.46, "the_cell's_moment_μB": 1, "moment_on_the_guest_μB": 0.27, "highest_filled_orbital": {"eV": 1.16, "percent_on_the_guest": 39}, "lowest_empty_orbital": {"eV": 2.58, "percent_on_the_guest": 29}}}}, "HSE06": {"moments_and_shares": "Hirshfeld's and Voronoi's, in our DFT code", "nearest_atoms_of_the_replaced_atom_Å": {"Zn": [2.47, 2.47, 2.47], "Mg": [2.54]}, "by_charge": {"+5": {"is_settled": false, "nearest_atoms_Å": {"Se": [1.96, 1.97, 1.97], "Mg": [2.92]}, "guest_off_its_site_Å": 3.02, "largest_move_of_a_host_atom_Å": 0.59, "the_cell's_moment_μB": 0, "highest_filled_orbital": {"eV": -0.49, "percent_on_the_guest": 0}, "lowest_empty_orbital": {"eV": 2.41, "percent_on_the_guest": 43}}, "+3": {"is_settled": false, "nearest_atoms_Å": {"Se": [2.0, 2.0], "Zn": [2.03], "Mg": [2.95]}, "guest_off_its_site_Å": 2.45, "largest_move_of_a_host_atom_Å": 1.07, "the_cell's_moment_μB": 0, "highest_filled_orbital": {"eV": -0.17, "percent_on_the_guest": 21}, "lowest_empty_orbital": {"eV": 2.67, "percent_on_the_guest": 45}}, "+2": {"is_settled": false, "nearest_atoms_Å": {"Zn": [2.04], "Se": [2.06, 2.13], "Mg": [2.49]}, "guest_off_its_site_Å": 2.08, "largest_move_of_a_host_atom_Å": 1.05, "the_cell's_moment_μB": 1, "moment_on_the_guest_μB": 0.44, "highest_filled_orbital": {"eV": 1.1, "percent_on_the_guest": 41}, "lowest_empty_orbital": {"eV": 2.88, "percent_on_the_guest": 35}}, "0": {"is_settled": false, "nearest_atoms_Å": {"Zn": [2.12, 2.17, 2.22], "Mg": [2.73]}, "guest_off_its_site_Å": 0.33, "largest_move_of_a_host_atom_Å": 0.44, "the_cell's_moment_μB": 1, "highest_filled_orbital": {"eV": 0.12, "percent_on_the_guest": 30}, "lowest_empty_orbital": {"eV": 1.77, "percent_on_the_guest": 38}}, "-1": {"is_settled": false, "nearest_atoms_Å": {"Zn": [2.06, 2.08, 2.09], "Mg": [2.43]}, "guest_off_its_site_Å": 0.29, "largest_move_of_a_host_atom_Å": 0.49, "the_cell's_moment_μB": 0, "highest_filled_orbital": {"eV": 0.58, "percent_on_the_guest": 33}, "lowest_empty_orbital": {"eV": 2.13, "percent_on_the_guest": 44}}, "-2": {"is_settled": false, "nearest_atoms_Å": {"Zn": [2.03, 2.03, 2.03], "Mg": [2.26]}, "guest_off_its_site_Å": 0.13, "largest_move_of_a_host_atom_Å": 0.45, "the_cell's_moment_μB": 1, "moment_on_the_guest_μB": 0.44, "highest_filled_orbital": {"eV": 1.26, "percent_on_the_guest": 42}, "lowest_empty_orbital": {"eV": 3.08, "percent_on_the_guest": 32}}}}, "DD-RSH-CAM": {"moments_and_shares": "Hirshfeld's and Voronoi's, in our DFT code", "nearest_atoms_of_the_replaced_atom_Å": {"Zn": [2.47, 2.47, 2.47], "Mg": [2.53]}, "by_charge": {"+5": {"is_settled": false, "nearest_atoms_Å": {"Se": [1.96, 1.97, 1.97], "Mg": [2.92]}, "guest_off_its_site_Å": 3.02, "largest_move_of_a_host_atom_Å": 0.56, "the_cell's_moment_μB": 0, "highest_filled_orbital": {"eV": -0.5, "percent_on_the_guest": 0}, "lowest_empty_orbital": {"eV": 2.97, "percent_on_the_guest": 43}}, "+4": {"is_settled": false, "nearest_atoms_Å": {"Se": [2.05, 2.05, 2.06], "Mg": [2.6]}, "guest_off_its_site_Å": 2.61, "largest_move_of_a_host_atom_Å": 0.66, "the_cell's_moment_μB": 1, "highest_filled_orbital": {"eV": 0.56, "percent_on_the_guest": 36}, "lowest_empty_orbital": {"eV": 2.96, "percent_on_the_guest": 33}}, "+3": {"is_settled": false, "nearest_atoms_Å": {"Se": [1.99, 2.0], "Zn": [2.05], "Mg": [2.96]}, "guest_off_its_site_Å": 2.44, "largest_move_of_a_host_atom_Å": 1.04, "the_cell's_moment_μB": 0, "highest_filled_orbital": {"eV": -0.12, "percent_on_the_guest": 22}, "lowest_empty_orbital": {"eV": 3.25, "percent_on_the_guest": 45}}, "+2": {"is_settled": false, "nearest_atoms_Å": {"Se": [2.05, 2.13], "Zn": [2.06], "Mg": [2.48]}, "guest_off_its_site_Å": 2.07, "largest_move_of_a_host_atom_Å": 1.03, "the_cell's_moment_μB": 1, "moment_on_the_guest_μB": 0.45, "highest_filled_orbital": {"eV": 1.22, "percent_on_the_guest": 42}, "lowest_empty_orbital": {"eV": 3.5, "percent_on_the_guest": 34}}, "0": {"is_settled": false, "nearest_atoms_Å": {"Zn": [2.28, 2.29, 2.29], "Mg": [2.43]}, "guest_off_its_site_Å": 0.06, "largest_move_of_a_host_atom_Å": 0.17, "the_cell's_moment_μB": 3, "moment_on_the_guest_μB": 1.39, "highest_filled_orbital": {"eV": 0.2, "percent_on_the_guest": 45}, "lowest_empty_orbital": {"eV": 2.52, "percent_on_the_guest": 37}}, "-1": {"is_settled": false, "nearest_atoms_Å": {"Zn": [2.07, 2.13, 2.17], "Mg": [2.33]}, "guest_off_its_site_Å": 0.12, "the_cell's_moment_μB": 2, "moment_on_the_guest_μB": 0.89, "highest_filled_orbital": {"eV": 0.77, "percent_on_the_guest": 34}, "lowest_empty_orbital": {"eV": 2.93, "percent_on_the_guest": 34}}, "-2": {"is_settled": false, "nearest_atoms_Å": {"Zn": [2.04, 2.05, 2.05], "Mg": [2.24]}, "guest_off_its_site_Å": 0.13, "largest_move_of_a_host_atom_Å": 0.45, "the_cell's_moment_μB": 1, "moment_on_the_guest_μB": 0.45, "highest_filled_orbital": {"eV": 1.4, "percent_on_the_guest": 44}, "lowest_empty_orbital": {"eV": 3.75, "percent_on_the_guest": 33}}}}}, "structure": {"host": {"relaxed_in": "r²SCAN", "relaxed_by": "our DFT code", "cell": {"a": 5.738}, "sites": [["Mg", "1a", 0, 0, 0], ["Zn", "3c", 0, 0.5, 0.5], ["Se", "4e", 0.2562, 0.2562, 0.2562]], "starting_structure": "an ordered model of a disordered alloy, made by putting other elements into a structure from the Materials Project or the Crystallography Open Database and relaxing it with the learned potential PET-OMat"}, "defect_in_r²SCAN": {"supercell_vectors_Å": [[-5.738, -5.738, 5.738], [-5.738, 5.738, 5.738], [-5.738, 0.0, -11.475]], "the_16_nearest_atoms_from_the_guest_by_charge_Å": {"+5, not settled": [["Se", -0.99, -1.0, -1.38], ["Se", -0.92, 1.52, 0.86], ["Se", 1.56, -0.89, 0.83], ["Mg", 0.38, 0.34, 2.87], ["Zn", 0.38, -2.9, -0.28], ["Zn", -2.93, 0.41, -0.28], ["Mg", 0.04, 0.06, -3.49], ["Zn", 0.11, 3.62, -0.03], ["Zn", 3.68, 0.15, 0.0], ["Zn", -2.21, -2.2, 2.28], ["Se", -4.01, -1.16, 1.16], ["Se", -1.13, -4.01, 1.19], ["Se", -1.16, -1.18, 4.14], ["Zn", 2.9, -2.21, -2.75], ["Se", -4.05, 1.86, -1.73], ["Se", 1.87, -4.06, -1.71]], "+3, not settled": [["Se", -1.63, 0.1, 1.16], ["Se", 1.05, -1.68, 0.33], ["Zn", 0.15, 1.9, -0.66], ["Mg", 0.03, -1.13, 2.71], ["Zn", -3.08, -1.1, -0.58], ["Zn", 3.31, -1.15, -0.33], ["Se", -1.62, -2.46, -1.99], ["Se", 1.49, 3.26, 0.87], ["Mg", -0.17, -1.12, -3.52], ["Zn", -0.11, -3.84, -0.72], ["Se", -1.4, 3.29, -1.85], ["Se", 1.54, 0.48, 3.87], ["Zn", 2.88, 1.91, 2.38], ["Zn", -2.86, 2.0, 2.44], ["Se", 4.34, 0.49, 0.99], ["Se", -4.26, 0.54, -1.87]], "0, not settled": [["Zn", -1.67, 0.88, 0.9], ["Zn", 1.29, -1.44, 0.94], ["Zn", 1.26, 0.93, -1.49], ["Mg", -1.67, -1.49, -1.5], ["Se", -0.17, 2.42, 2.42], ["Se", 2.66, 2.56, -0.23], ["Se", 2.69, -0.2, 2.58], ["Se", -0.14, 2.48, -3.03], ["Se", -0.08, -3.03, 2.5], ["Se", -3.14, 2.57, -0.18], ["Se", -3.15, -0.2, 2.6], ["Se", 2.67, -3.12, -0.24], ["Se", 2.7, -0.21, -3.14], ["Se", -0.2, -3.01, -3.02], ["Zn", 1.24, 4.03, 1.17], ["Se", -3.08, -3.1, -0.15]], "-1, not settled": [["Zn", 1.08, -1.36, 1.08], ["Zn", 0.99, 0.91, -1.57], ["Zn", -1.63, 0.87, 0.95], ["Mg", -1.52, -1.2, -1.45], ["Se", -0.23, 2.53, 2.5], ["Se", 2.54, 2.56, -0.23], ["Se", 2.66, -0.14, 2.65], ["Se", 2.6, -3.03, -0.15], ["Se", -0.14, -3.03, 2.61], ["Se", -0.18, 2.63, -3.11], ["Se", -3.14, 2.64, -0.16], ["Se", 2.65, -0.11, -3.15], ["Se", -3.18, -0.12, 2.65], ["Se", -0.22, -2.91, -3.0], ["Se", -3.04, -2.93, -0.19], ["Zn", 1.2, 1.26, 4.04]], "-2, not settled": [["Zn", 1.05, -1.36, 1.06], ["Zn", 1.03, 1.02, -1.42], ["Zn", -1.44, 1.01, 1.01], ["Mg", -1.33, -1.26, -1.32], ["Se", -0.14, 2.69, 2.67], ["Se", 2.68, 2.7, -0.13], ["Se", 2.7, -0.08, 2.69], ["Se", 2.7, -3.0, -0.07], ["Se", -0.07, -3.0, 2.72], ["Se", 2.71, -0.04, -3.03], ["Se", -3.03, -0.04, 2.71], ["Se", -0.08, 2.73, -3.03], ["Se", -3.04, 2.74, -0.07], ["Se", -0.1, -2.93, -2.96], ["Se", -2.96, -2.93, -0.1], ["Se", -2.98, -0.07, -2.99]]}}}, "notes": {"on all the methods": ["Charges from +5 to −3 were calculated, in a supercell of 48 atoms whose images lie 9.9 Å apart. There, at one mean-value k-point, away from Γ, VASP relaxed 155 defect structures with PBEsol, and then, with r²SCAN, the best at each charge that the defect held. A relaxation stops, often at its first step in the second functional, once it is predicted to gain under 4 meV more in the first or 8 meV in the second (16 after its first step), and that gain is counted. One that runs out of steps may have up to 50 meV left. The size correction (after Kumagai and Oba) uses a static permittivity of 8.8. Of the structures in PBEsol, 88 began from random distortions, at charges of +5, +4, +3, +2, +1, 0, −1 and −2, and two of these came to no usable end. Where PBEsol left other forms near the best there, the lowest few were relaxed in r²SCAN too. Last, 14 in PBEsol began from the best structure of a nearby charge. That stage, with its finds carried to nearby charges, lowered the first supercell's own state by 0.08 eV at +4. Since the first supercell's size can decide between close structures, three more of them, at charges of +5 and +3, were relaxed in r²SCAN in a larger one too. No clearly lower state came of that.", "Only the nearest neighbours are listed, so longer bonds may be left out.", "Every value leaves out spin–orbit coupling, which in r²SCAN narrows the host's gap by 0.12 eV (6%).", "The host was relaxed with its symmetry kept. On a coarser k-mesh that both codes took, VASP's gap with the supercell's PAW files differs from our DFT code's in HSE06 by −0.017 eV (−0.7%), and in DD-RSH-CAM by −0.040 eV (−1.2%).", "DD-RSH-CAM's share of exact exchange comes from the electronic permittivity in r²SCAN, and wasn't made self-consistent. Fitted to the screening in the random-phase approximation on r²SCAN's bands, its inverse range is 1.21 Å⁻¹.", "The search can still miss a lower structure. In 91 settled defects of a random sample, twelve further random starting structures at each charge that they held lowered the least energy at some Fermi level by over 0.1 eV in 11, in r²SCAN's first supercell. The median of those falls was 0.4 eV (17% of the gap), and the largest 1.9 eV. Counting unstable charges too, 27 of 424 states fell by over 0.1 eV. This record's values include no such further random structures.", "At a charge of +4, the stage with random starts replaced the search's earlier state, for a gain of under 0.5 eV. That earlier state didn't go on to any larger supercell or hybrid, where it could be the lower. ", "To scale any error here, 0.1 eV is 3.8% of this crystal's gap in HSE06. The tests and other runs of ours that the methods' notes cite mostly used earlier builds of the programs."], "on r²SCAN": ["Aligned by the mean electrostatic potential, HSE06's valence-band top lies 0.35 eV below r²SCAN's, and its conduction-band bottom 0.17 eV above r²SCAN's, whose gap is 2.13 eV with the supercell's settings. Unless it is said below, a deep level stays put while those edges move, so its depth changes by that edge's shift.", "With r²SCAN, VASP also relaxed the states that are stable or nearly so in a larger supercell, of 96 atoms whose images lie 14.1 Å apart, and corrected them likewise. That changed their energies by +0.24 eV at +5, +0.01 eV at +4, +0.14 eV at +3, +0.05 eV at +2, +0.13 eV at +1, +0.02 eV at 0, −0.01 eV at 0 with the hole trapped, +0.01 eV at −1 and +0.03 eV at −2. The results include those changes, while the structures and the relaxation that follows a capture are the first cell's. Any other charge takes the change of the nearest one that was repeated without a trapped carrier. Counting from the valence-band top, the first cell alone gave (+5/+3) at 0.09 eV; (+3/0) unsettled at 0.90 eV; (0/−1) at 1.30 eV; (−1/−2) at 2.08 eV. Not all of that is settled.", "The level (+3/0) isn't settled, since if the localised hole comes out too deep, it comes out too near the valence band. The crossing (+3/−1) doesn't depend on that, and lies 0.97 eV above the valence-band top. At the level (0/−1) the hole is localised on and around one B (one with 1 Mg and 3 Zn neighbours). Its energy is taken from the orbital that it empties, in the distorted cell with that orbital filled, since r²SCAN would spread it out, and moves with the valence-band top from r²SCAN to HSE06.", "At a charge of −2, with one unpaired electron and 53% of the atoms' spin on one B, it has 3 Zn at 2.03 Å and 1 Mg at 2.26 Å, where Se had 3 Zn at 2.46 Å and 1 Mg at 2.55 Å. At a charge of −1, it has 3 Zn at 2.05 to 2.08 Å and 1 Mg at 2.42 Å, where Se had 3 Zn at 2.46 Å and 1 Mg at 2.55 Å, and lies 0.3 Å off the site. At a charge of +3, it has 2 Se at 2.01 Å and 1 Zn at 2.02 Å, where Se had 3 Zn at 2.46 Å and 1 Mg at 2.55 Å (of which 1 Mg is now 3.70 Å away and 2 Zn are now 3.52 to 4.74 Å away), and lies 2.5 Å off the site, and one Se atom has moved 1.1 Å towards the defect's site. At a charge of +5, it has 3 Se at 1.98 Å, where Se had 3 Zn at 2.46 Å and 1 Mg at 2.55 Å (of which 1 Mg is now 3.49 Å away and 3 Zn are now 3.62 to 3.86 Å away), and lies 3.0 Å off the site. At a charge of 0 the defect has the localised hole. 31% of its orbital is on one B, with 32% in all on two Zn and 6% on one Se nearby. The B's 3 bonds to Zn, of 2.05 to 2.08 Å, lengthen by between 0.01 and 0.10 Å, and its bond to Mg, of 2.42 Å, lengthens by 0.27 Å.", "At a charge of +1 it or the atoms near it can rearrange, but the best such structure that was found misses being stable by 0.15 eV where it comes nearest: it has 1 Se at 2.03 Å, 2 Zn at 2.04 to 2.13 Å and 1 Mg at 2.53 Å, where Se had 3 Zn at 2.46 Å and 1 Mg at 2.55 Å (of which 1 Zn is now 4.18 Å away), and lies 1.3 Å off the site, and one Se atom has moved 0.8 Å towards the defect's site.", "These energies put the crystal 14 meV per atom above its competing phases of other formulas, which is within the functional's error, so it is taken as level with them, which narrows the chemical potentials' range or fixes them.", "The following capture's numbers are only for information, and aren't settled, since the carrier is loosely trapped, and in an earlier test in GaN such a one's emission came out 0.8 eV too low, or 23% of its gap. At a charge of 0 the defect can capture an electron from the conduction-band bottom, which frees 1.32 eV. The atoms then move, by 4.4 amu^½ Å in mass-weighted distance, and give 0.45 eV to phonons, so the emission peaks at 0.87 eV. Of that relaxation, 0.10 eV is the correction for the cell's size, mostly for the ions' polarisation beyond it. The motion and its forces are only those within the cell. By the forces that set off that motion, the phonons' mean energy is 31 meV, and so the Huang–Rhys factor is 14. That makes the band 0.28 eV wide at half its height in the cold, and 0.38 eV at 300 K. The two states' parabolas cross 0.42 eV up, which is the classical barrier to capture without light. Any error in HSE06's gap passes into these energies.", "The spin isn't settled, since in the first supercell, with two unpaired electrons the charge of −1 lies only about 0.04 eV higher than with none. At a charge of +4 the search's last stage found a form 0.3 eV lower in PBEsol. It isn't counted, since it moved atoms too far out for this cell, may have distorted the crystal as a whole, or didn't settle in r²SCAN, so such a state isn't ruled out, and the energy and levels at that charge may be off by as much. At a charge of +5 the correction for the cell's size is 3.4 eV. It takes the charge as a point, and hasn't been tested here at so high a charge, so what rests on that state is less sure than usual.", "At a charge of +4 a lower form was found that couldn't be counted, so its energy and levels aren't settled. A form at a charge of +4, which couldn't be counted, may leave +5 unstable, so the energy and levels at +5 aren't settled.", "These numbers aren't settled, and are only for information. The charges that came out stable are +5, +3, 0, −1 and −2. With the Fermi level at the valence-band top, the formation energy came out at 1.74 eV at a charge of +5 and 1.81 eV at +4. Counted from the valence-band top, the runs put the level (+5/+3) at 0.04 eV and the level (+3/0) at 0.85 eV.", "The size correction reaches 3.4 eV in the first supercell, so the energy at a charge of +5, +4 and −3 is less sure. In GaN, two holes that spread as far over their neighbours as this one still came out about 0.2 eV too deep, or 6% of its gap, in the larger supercell. Its structure at a charge of +4 isn't described here, and may differ by bonds that are broken or made. HSE06 often makes so wide a gap too narrow, by a few tenths of an eV or, in the widest, by over 2 eV, so levels may lie further from one edge or both than is given, and one just inside the true gap may be missed. The edges' error also passes into the formation energies of charged states, and of those with a shallow or localised carrier.", "The chemical potentials rest on energies at 0 K in r²SCAN, by our DFT code, of the elements, the host and any competing phases, each relaxed within its symmetry and searched for lower magnetic states in small cells. Those phases were picked from lists of known and predicted crystals by earlier calculations and learned potentials' estimates, so one may have been missed. Unmeasured cells that seem to be only the host with a little of the guest weren't counted.", "At a charge of +3 and +5 it has moved so far that it is really an interstitial beside a vacancy."], "on HSE06": ["Our DFT code then relaxed the perfect cell and 15 of the defect's structures in HSE06, on the same lattice. The perfect cell's atoms moved by up to 0.01 Å, which gained 0.00 eV, and the defect's structures were given the same moves beforehand. The valence-band top and the gap of 2.64 eV are HSE06's by our DFT code for the crystal's own cell, whose atoms were relaxed likewise, but on a k-mesh and with its symmetry kept. That hardly changed the gap.", "The study in r²SCAN has these doubts. At a charge of +4 a lower form was found that couldn't be counted, so its energy and levels aren't settled. A form at a charge of +4, which couldn't be counted, may leave +5 unstable, so the energy and levels at +5 aren't settled. The hybrid started only from its structures and what those became in the other hybrid, so a level beside a charge of +5 and +4 isn't settled here either.", "At each structure's end our DFT code searched for a lower electronic state, with the net spin free. The atoms were held in that search, so it can miss a state that is lower only once they have moved. For the states that count it found none more than 0.03 eV lower.", "At a charge of 0 the defect was also relaxed from the structure and spin that it has in DD-RSH-CAM, which gave no clearly lower state that it holds tightly. At a charge of −1 the defect was also relaxed from the structure and spin that it has in DD-RSH-CAM, which gave no clearly lower state that it holds tightly.", "With r²SCAN, VASP also relaxed the states that are stable or nearly so in a larger supercell, of 96 atoms whose images lie 14.1 Å apart, and corrected them likewise. That changed their energies by +0.24 eV at +5, +0.01 eV at +4, +0.14 eV at +3, +0.05 eV at +2, +0.13 eV at +1, −0.01 eV at 0, +0.01 eV at −1 and +0.03 eV at −2. HSE06 wasn't run in that cell, and its energies at those charges are given the same changes. Any other charge takes the change of the nearest one that was repeated without a trapped carrier. Where its own hole is spread and not trapped, that state takes the change of the one without it.", "As the Fermi level rises through the gap, the defect's charge seems to go from +5 to +3, then +2, then 0, then −1, then −2. (+5/+3) isn't settled, and came out 0.11 eV above the valence-band top and 2.52 eV below the conduction-band bottom. It takes more than one electron at once, but there the charge +4 lies 0.01 eV higher, so near that a negative U isn't shown. (+3/+2) lies 0.95 eV above the valence-band top and 1.69 eV below the conduction-band bottom. (+2/0) lies 1.02 eV above the valence-band top and 1.61 eV below the conduction-band bottom. It takes more than one electron at once, but there the charge +1 lies 0.10 eV higher, so near that a negative U isn't shown. (0/−1) lies 1.31 eV above the valence-band top and 1.33 eV below the conduction-band bottom. (−1/−2) lies 2.19 eV above the valence-band top and 0.45 eV below the conduction-band bottom.", "Counting from the valence-band top, the study from r²SCAN's energies, in the same gap, has (+5/+3) at 0.04 eV; (+3/0) unsettled at 0.85 eV; (0/−1) at 1.32 eV; (−1/−2) at 2.09 eV. That study's energy at a charge of 0 isn't plain r²SCAN's, whose self-interaction tends to spread a carrier. The trapped hole's energy is taken from its orbital, as calculated in the same structure without that carrier. Not all of that study's levels are settled.", "At a charge of −2, with one unpaired electron and 43% of the atoms' spin on one B, it has 3 Zn at 2.03 Å and 1 Mg at 2.26 Å, where Se had 3 Zn at 2.47 Å and 1 Mg at 2.54 Å. At a charge of −1, it has 3 Zn at 2.06 to 2.09 Å and 1 Mg at 2.43 Å, where Se had 3 Zn at 2.47 Å and 1 Mg at 2.54 Å, and lies 0.3 Å off the site. At a charge of 0, with one unpaired electron and 42% of the atoms' spin on one B, it has 3 Zn at 2.12 to 2.22 Å and 1 Mg at 2.73 Å, where Se had 3 Zn at 2.47 Å and 1 Mg at 2.54 Å, and lies 0.3 Å off the site. At a charge of +2, with one unpaired electron and 44% of the atoms' spin on one B, it has 1 Zn at 2.04 Å, 2 Se at 2.06 to 2.13 Å and 1 Mg at 2.49 Å, where Se had 3 Zn at 2.47 Å and 1 Mg at 2.54 Å (of which 2 Zn are now 3.44 to 4.90 Å away), and lies 2.1 Å off the site, and one Se atom has moved 1.1 Å towards the defect's site. At a charge of +3, it has 2 Se at 2.00 Å and 1 Zn at 2.03 Å, where Se had 3 Zn at 2.47 Å and 1 Mg at 2.54 Å (of which 1 Mg is now 3.70 Å away and 2 Zn are now 3.52 to 4.75 Å away), and lies 2.5 Å off the site, and one Se atom has moved 1.1 Å towards the defect's site.", "At a charge of +1 it can rearrange, but the best such structure that was found misses being stable by 0.10 eV where it comes nearest: it has 1 Se at 2.02 Å, 2 Zn at 2.05 to 2.15 Å and 1 Mg at 2.54 Å, where Se had 3 Zn at 2.47 Å and 1 Mg at 2.54 Å (of which 1 Zn is now 4.21 Å away), and lies 1.3 Å off the site, and one Se atom has moved 0.8 Å towards the defect's site.", "The defect's own relaxation in HSE06 gained 0.01 eV at +5, 0.01 eV at +4, 0.01 eV at +3, 0.01 eV at +2, 0.02 eV at +1, 0.04 eV at 0, 0.01 eV at −1, 0.01 eV at −2 and 0.00 eV at −3. With self-interaction taken out, the study in r²SCAN traps a hole 1.32 eV from the valence-band top, at a charge of 0. Methods can differ by half an eV or more on such a carrier, even on one structure.", "At a charge of 0 the defect can capture an electron from the conduction-band bottom, which frees 1.33 eV. The atoms then move, by 5.0 amu^½ Å in mass-weighted distance, and give 0.56 eV to phonons, so the emission peaks at 0.77 eV. Of that relaxation, 0.11 eV is the correction for the cell's size, mostly for the ions' polarisation beyond it. The motion and its forces are only those within the cell. By the forces that set off that motion, the phonons' mean energy is 32 meV, and so the Huang–Rhys factor is 18. That makes the band 0.31 eV wide at half its height in the cold, and 0.43 eV at 300 K. The two states' parabolas cross 0.26 eV up, which is the classical barrier to capture without light. Any error in HSE06's gap passes into these energies. Stiff modes rule the phonons' mean energy, so the Huang–Rhys factor is a lower bound. This hybrid's light, as it's calculated here, wasn't checked against measurement.", "At a charge of +4 the search's last stage found a form 0.3 eV lower in PBEsol. It isn't counted, since it moved atoms too far out for this cell, may have distorted the crystal as a whole, or didn't settle in r²SCAN, so such a state isn't ruled out, and the energy and levels at that charge may be off by as much. That near the valence-band top, and at so high a charge, (+5/+3) may not lie in the gap at all, given the error of the correction for the cell's size. At a charge of +5 the correction for the cell's size is 4.5 eV. It takes the charge as a point, and hasn't been tested here at so high a charge, so what rests on that state is less sure than usual.", "HSE06 often makes so wide a gap too narrow, by a few tenths of an eV or, in the widest, by over 2 eV, so levels may lie further from one edge or both than is given, and one just inside the true gap may be missed.", "At a charge of +2 and +3 it has moved so far that it is really an interstitial beside a vacancy."], "on DD-RSH-CAM": ["Our DFT code then relaxed the perfect cell and 13 of the defect's structures in DD-RSH-CAM, on the same lattice. The perfect cell's atoms moved by up to 0.02 Å, which gained 0.03 eV, and the defect's structures were given the same moves beforehand. The valence-band top and the gap of 3.37 eV are DD-RSH-CAM's by our DFT code for the crystal's own cell, whose atoms were relaxed likewise, but on a k-mesh and with its symmetry kept. That widened the gap by 0.01 eV. DD-RSH-CAM's share of exact exchange falls from 100% at short range to 17% at long range, which is the inverse of the crystal's electronic permittivity, and is half way between at 0.4 Å.", "The study in r²SCAN has these doubts. At a charge of +4 a lower form was found that couldn't be counted, so its energy and levels aren't settled. A form at a charge of +4, which couldn't be counted, may leave +5 unstable, so the energy and levels at +5 aren't settled. The hybrid started only from its structures, so a level beside a charge of +5 and +4 isn't settled here either.", "At each structure's end our DFT code searched for a lower electronic state, with the net spin free. The atoms were held in that search, so it can miss a state that is lower only once they have moved. For the states that count it found none more than 0.03 eV lower.", "With r²SCAN, VASP also relaxed the states that are stable or nearly so in a larger supercell, of 96 atoms whose images lie 14.1 Å apart, and corrected them likewise. That changed their energies by +0.24 eV at +5, +0.01 eV at +4, +0.14 eV at +3, +0.05 eV at +2, +0.13 eV at +1, −0.01 eV at 0, +0.01 eV at −1 and +0.03 eV at −2. DD-RSH-CAM wasn't run in that cell, and its energies at those charges are given the same changes. Any other charge takes the change of the nearest one that was repeated without a trapped carrier. Where its own hole is spread and not trapped, that state takes the change of the one without it.", "As the Fermi level rises through the gap, the defect's charge seems to go from +5 to +4, then +3, then +2, then 0, then −1, then −2. (+5/+4) isn't settled, and came out 0.44 eV above the valence-band top and 2.93 eV below the conduction-band bottom. (+4/+3) isn't settled, and came out 0.47 eV above the valence-band top and 2.90 eV below the conduction-band bottom. (+3/+2) lies 1.26 eV above the valence-band top and 2.11 eV below the conduction-band bottom. (+2/0) lies 1.32 eV above the valence-band top and 2.05 eV below the conduction-band bottom. It takes more than one electron at once (negative U), and there the charge +1 lies 0.22 eV higher. (0/−1) lies 1.84 eV above the valence-band top and 1.53 eV below the conduction-band bottom. (−1/−2) lies 2.71 eV above the valence-band top and 0.66 eV below the conduction-band bottom.", "Counting from the valence-band top, the study from r²SCAN's energies, in HSE06's gap of 2.6 eV, has (+5/+3) at 0.04 eV; (+3/0) unsettled at 0.85 eV; (0/−1) at 1.32 eV; (−1/−2) at 2.09 eV. That puts (+5/+3) 2.60 eV, (0/−1) 1.32 eV and (−1/−2) 0.55 eV below HSE06's conduction-band bottom. That study's energy at a charge of 0 isn't plain r²SCAN's, whose self-interaction tends to spread a carrier. The trapped hole's energy is taken from its orbital, as calculated in the same structure without that carrier. Not all of that study's levels are settled.", "At a charge of −2, with one unpaired electron and 45% of the atoms' spin on one B, it has 3 Zn at 2.04 Å and 1 Mg at 2.24 Å, where Se had 3 Zn at 2.47 Å and 1 Mg at 2.53 Å. At a charge of −1, with two unpaired electrons and 44% of the atoms' spin on one B, it has 3 Zn at 2.07 to 2.17 Å and 1 Mg at 2.33 Å, where Se had 3 Zn at 2.47 Å and 1 Mg at 2.53 Å. At a charge of 0, with three unpaired electrons and 46% of the atoms' spin on one B, it has 3 Zn at 2.29 Å and 1 Mg at 2.43 Å, where Se had 3 Zn at 2.47 Å and 1 Mg at 2.53 Å. At a charge of +2, with one unpaired electron and 45% of the atoms' spin on one B, it has 2 Se at 2.05 to 2.13 Å, 1 Zn at 2.06 Å and 1 Mg at 2.48 Å, where Se had 3 Zn at 2.47 Å and 1 Mg at 2.53 Å (of which 2 Zn are now 3.43 to 4.91 Å away), and lies 2.1 Å off the site, and one Se atom has moved 1.0 Å towards the defect's site. At a charge of +3, it has 2 Se at 2.00 Å and 1 Zn at 2.05 Å, where Se had 3 Zn at 2.47 Å and 1 Mg at 2.53 Å (of which 1 Mg is now 3.68 Å away and 2 Zn are now 3.50 to 4.75 Å away), and lies 2.4 Å off the site, and one Se atom has moved 1.0 Å towards the defect's site.", "At a charge of +1 it can rearrange, but the best such structure that was found misses being stable by 0.22 eV where it comes nearest: it has 1 Se at 2.02 Å, 2 Zn at 2.08 to 2.20 Å and 1 Mg at 2.55 Å, where Se had 3 Zn at 2.47 Å and 1 Mg at 2.53 Å (of which 1 Zn is now 4.18 Å away), and lies 1.3 Å off the site, and one Se atom has moved 0.8 Å towards the defect's site.", "The defect's own relaxation in DD-RSH-CAM gained 0.02 eV at +5, 0.03 eV at +4, 0.03 eV at +3, 0.02 eV at +2, 0.05 eV at +1, 0.04 eV at 0, 0.03 eV at −1, 0.02 eV at −2 and 0.01 eV at −3. With self-interaction taken out, the study in r²SCAN traps a hole 1.32 eV from the valence-band top, at a charge of 0. Methods can differ by half an eV or more on such a carrier, even on one structure.", "The following capture's numbers are only for information, and aren't settled, since one of its two states isn't counted as stable. At a charge of +2 the defect can capture an electron from the conduction-band bottom, which frees 1.83 eV. The atoms then move, by 12.9 amu^½ Å in mass-weighted distance, and give 1.25 eV to phonons, so the emission peaks at 0.59 eV. Of that relaxation, 0.11 eV is the correction for the cell's size, mostly for the ions' polarisation beyond it. The motion and its forces are only those within the cell. Any error in DD-RSH-CAM's gap passes into these energies. So this capture's relaxation probably includes a step from one well to another, which one pair of parabolas doesn't describe, and no phonon energy, Huang–Rhys factor, barrier or width is given. This capture is at the level (+2/+1), 1.54 eV above the valence-band top and 1.83 eV below the conduction-band bottom. That isn't among the levels above, since the state at a charge of +1 misses being stable by 0.22 eV where it comes nearest. In that state, it has 1 Se at 2.02 Å, 2 Zn at 2.08 to 2.20 Å and 1 Mg at 2.55 Å, where Se had 3 Zn at 2.47 Å and 1 Mg at 2.53 Å (of which 1 Zn is now 4.18 Å away), and lies 1.3 Å off the site, and one Se atom has moved 0.8 Å towards the defect's site.", "At a charge of +4 the search's last stage found a form 0.3 eV lower in PBEsol. It isn't counted, since it moved atoms too far out for this cell, may have distorted the crystal as a whole, or didn't settle in r²SCAN, so such a state isn't ruled out, and the energy and levels at that charge may be off by as much. At a charge of +5 the correction for the cell's size is 4.6 eV. It takes the charge as a point, and hasn't been tested here at so high a charge, so what rests on that state is less sure than usual.", "At a charge of +2 and +3 it has moved so far that it is really an interstitial beside a vacancy."]}, "run_times": ["HSE06 single point, with a search for lower states, in our DFT code, 2 runs (48 atoms): 94 to 303 s each on 8 vCPUs (AMD EPYC, Intel Xeon).", "HSE06 relaxation, with a search for lower states, in our DFT code, 16 runs (48 atoms): 151 to 770 s each on 8 vCPUs (AMD EPYC, Intel Xeon).", "HSE06 band edges of the host in our DFT code (8 atoms): 8 s on 16 vCPUs (AMD EPYC).", "HSE06 relaxation of the host's own cell in our DFT code (8 atoms): 14 s on 8 vCPUs (AMD EPYC).", "HSE06 band edges of the host in our DFT code (8 atoms): 13 s on 8 vCPUs (AMD EPYC).", "DD-RSH-CAM single point, with a search for lower states, in our DFT code, 2 runs (48 atoms): 296 to 303 s each on 8 vCPUs (Intel Xeon).", "DD-RSH-CAM relaxation, with a search for lower states, in our DFT code, 14 runs (48 atoms): 269 to 1,307 s each on 8 vCPUs (AMD EPYC, Intel Xeon).", "DD-RSH-CAM band edges of the host in our DFT code (8 atoms): 13 s on 16 vCPUs (AMD EPYC).", "DD-RSH-CAM relaxation of the host's own cell in our DFT code (8 atoms): 32 s on 8 vCPUs (Intel Xeon).", "DD-RSH-CAM band edges of the host in our DFT code (8 atoms): 18 s on 8 vCPUs (Intel Xeon).", "HSE06 single point of a reference in our DFT code, 2 runs (3 to 12 atoms): 17 to 18 s each on 8 vCPUs (AMD EPYC).", "r²SCAN single point, with a search for lower states, in our DFT code, 6 runs (48 atoms): 52 to 323 s each on 8 vCPUs (AMD EPYC, Intel Xeon).", "r²SCAN single point of a reference in our DFT code, 2 runs (3 to 12 atoms): 3 to 4 s each on 8 vCPUs (AMD EPYC).", "G₀W₀ of the host in our DFT code (8 atoms): 21 s on 16 vCPUs (Intel Xeon).", "G₀W₀ of a doped supercell in our DFT code, 3 runs (48 atoms): 43 to 93 s each on 16 vCPUs (AMD EPYC)."]}